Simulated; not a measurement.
{"formula": "BaMoO4", "space_group": "I4_1/a", "property": "the optical frequencies, with the atoms that move in each", "method": {"name": "lattice dynamics at Γ, starting from the crystal as relaxed in r²SCANh", "program": "our DFT code", "run_in": "r²SCANh", "as_run": ["Our DFT code calculated the vibrations at Γ by perturbation theory in r²SCANh, for the relaxed crystal. The force constants come from a coarser k-mesh than usual, and are corrected by the change that r²SCAN shows between the two."], "in_general": "The harmonic frequencies at the zone centre of the primitive cell are calculated in the ground state's own method and magnetic order, for a metal or an insulator. They leave out the longitudinal shift, anharmonicity and the rest of the zone, so they can't show that a crystal is stable. Against 15 or more crystals' measurements, r²SCAN's and HSE06's highest frequency was typically 2 or 3% off, more if soft. Our DFT code gives the force constants, or VASP the forces on displaced atoms, from which our own scripts take them. The scripts impose the crystal's symmetry and the acoustic sum rule, and find the modes."}, "notes": ["Our DFT code calculated the vibrations at Γ by perturbation theory in r²SCANh, for the relaxed crystal. The force constants come from a coarser k-mesh than usual, and are corrected by the change that r²SCAN shows between the two."], "values": {"lowest_optical_vibration_at_Γ_in_cm⁻¹": 78, "highest_vibration_at_Γ_without_the_longitudinal_shift_in_cm⁻¹": 928}, "structure": {"origin_choice": 2, "cell": {"a": 5.608, "c": 12.728}, "sites": [["Ba", "4a", 0, 0.25, 0.125], ["Mo", "4b", 0, 0.25, 0.625], ["O", "16f", 0.1202, 0.0182, 0.7023]], "relaxed_in": "r²SCANh", "starting_structure": "a measured one from the Crystallography Open Database"}, "notes_on_the_results": {"notes": ["Optical vibrations at Γ in cm⁻¹, each with the element that has the largest share of its kinetic energy: 78 (53% Mo), 81 (×2, 67% Ba), 101 (×2, 65% O), 111 (×2, 39% Mo), 128 (53% Ba), 135 (74% Ba), 144 (×2, 54% O), 151 (100% O), 196 (×2, 83% O), 205 (100% O), 287 (86% O), 323 (×2, 82% O), 327 (100% O), 329 (100% O), 355 (92% O), 366 (×2, 88% O), 377 (97% O), 379 (100% O), 810 (×2, 78% O), 815 (81% O), 826 (×2, 78% O), 856 (78% O), 926 (100% O), 928 (100% O). In a polar crystal these are the transverse frequencies.", "Each element's frequency in cm⁻¹, if one of its atoms moved in every primitive cell, all in step, with the other atoms held, as a root mean square over sites and directions: Ba 102, Mo 413 and O 507. The root mean square of all the frequencies at Γ, with the three acoustic ones as zero, is 449 cm⁻¹."]}, "run_times": {"this_calculation": ["Our DFT code, r²SCANh DFPT Γ-point phonons with their ground state (12 atoms, 3×3×3 k-mesh): 18 min on 16 vCPUs (Intel Xeon).", "Our DFT code, r²SCAN DFPT Γ-point phonons with their ground state, 2 runs (12 atoms): 2.2 min (3×3×3 k-mesh) and 4.6 min (4×4×4 k-mesh) on 16 vCPUs (Intel Xeon).", "Together these used 6.8 vCPU-hours."]}}